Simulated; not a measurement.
{"formula": "InGaO2", "space_group": "R-3m", "property": "Seebeck coefficient against doping and temperature", "of": {"carriers": "electrons"}, "method": {"name": "Boltzmann equation at a constant relaxation time, on r²SCAN's bands with spin–orbit coupling", "program": "The DFT code and BoltzTraP2 26.3.1", "known_error": "In our tests on six undoped semimetals at 300 K, it had the wrong sign in four, and missed the measured coefficients by 9 to 177 μV/K. In later tests with the DFT code on ScAs and WSi₂, whose bands overlap by over 1 eV, it had the right signs, and missed their small coefficients by up to 7 μV/K. In our tests on 18 doped crystals with gaps under 1 eV in r²SCAN, it missed 76 measured coefficients by 24 μV/K in the median, and nine in ten by under 100."}, "notes": ["BoltzTraP2 interpolated the bands from 568 k-points that symmetry leaves distinct, and misses further points near the edges by about 1 meV.", "Each mass is that of one parabolic band with as many electrons and the same conductivity or Seebeck coefficient. Those are of the electrons alone, and count the undoped crystal's own among them.", "The values without an axis are for grains of all orientations side by side.", "While one sign of carrier conducts, the coefficient depends on how the relaxation time changes with energy, and not on its length. The second set of values has scattering in proportion to the density of states, which in doped crystals missed measurements by more, nearly always falling short, and sometimes had the wrong sign. Among undoped semimetals it had the measured sign in CoSi, NbP, NbAs, TaAs and ScAs, but on r²SCAN's bands not in Fe₂VAl.", "Doping only moves the Fermi level in the static crystal's bands, which is crude at 10²¹ per cm³. Phonon drag and polarons are left out, and whether the crystal can be so doped or so heated isn't calculated."], "caution": "Some of these results are doubtful; see the notes after them.", "values": {"net_doping_per_cm3": [1e+18, 1e+19, 1e+20, 1e+21], "seebeck_coefficient_microvolt_per_K": {"300 K": [42, 39, -31, -40], "600 K": [44, 39, -25, -76], "900 K": [34, 30, -22, -107]}, "seebeck_coefficient_with_scattering_by_density_of_states_microvolt_per_K": {"300 K": [100, 104, 45, -13], "600 K": [87, 91, 93, -23], "900 K": [77, 80, 90, -24]}, "seebeck_coefficient_by_axis_microvolt_per_K": {"a": {"300 K": [50, 47, -21, -43], "600 K": [53, 49, -11, -80], "900 K": [44, 40, -10, -112]}, "c": {"300 K": [-183, -170, -99, -20], "600 K": [-222, -215, -156, -40], "900 K": [-233, -228, -186, -59]}}, "conductivity_over_relaxation_time_1e18_per_ohm_m_s": {"300 K": [16, 15, 14, 92], "600 K": [22, 21, 20, 92], "900 K": [29, 28, 27, 92]}, "conductivity_over_relaxation_time_by_axis_1e18_per_ohm_m_s": {"a": {"300 K": [23, 22, 18, 120], "600 K": [32, 31, 27, 120], "900 K": [41, 41, 37, 120]}, "c": {"300 K": [1.5, 1.8, 5.3, 32], "600 K": [2.2, 2.4, 5.4, 30], "900 K": [3.0, 3.2, 5.7, 28]}}, "undoped_seebeck_coefficient_microvolt_per_K": {"300 K": 43, "600 K": 45, "900 K": 34}, "undoped_seebeck_coefficient_with_scattering_by_density_of_states_microvolt_per_K": {"300 K": 99, "600 K": 87, "900 K": 77}, "undoped_seebeck_coefficient_by_axis_microvolt_per_K": {"a": {"300 K": 50, "600 K": 54, "900 K": 44}, "c": {"300 K": -184, "600 K": -223, "900 K": -233}}, "undoped_conductivity_over_relaxation_time_1e18_per_ohm_m_s": {"300 K": 16, "600 K": 22, "900 K": 29}, "undoped_conductivity_over_relaxation_time_by_axis_1e18_per_ohm_m_s": {"a": {"300 K": 23, "600 K": 32, "900 K": 42}, "c": {"300 K": 1.4, "600 K": 2.1, "900 K": 2.9}}, "undoped_carriers_of_each_sign_per_cm3": {"300 K": 2.6e+19, "600 K": 4.3e+19, "900 K": 6.7e+19}, "fermi_level_above_the_conduction_band_bottom_eV": {"300 K": [0.02, 0.03, 0.09, 0.37], "600 K": [0.0, 0.01, 0.07, 0.36], "900 K": [-0.02, -0.02, 0.05, 0.34]}, "conductivity_mass_in_electron_masses": {"300 K": [0.28, 0.28, 0.28, 0.31], "600 K": [0.29, 0.29, 0.29, 0.31], "900 K": [0.29, 0.29, 0.3, 0.31]}, "seebeck_mass_in_electron_masses": {"300 K": [0.84, 0.84, 0.86, 1.3], "600 K": [0.89, 0.89, 0.91, 1.3], "900 K": [0.98, 0.98, 1.0, 1.3]}, "highest_power_factor_over_relaxation_time_1e10_W_per_m_K2_s": {"300 K": 15, "600 K": 53, "900 K": 100}, "doping_at_that_power_factor_per_cm3": {"300 K": 1e+21, "600 K": 1e+21, "900 K": 1e+21}, "seebeck_coefficient_at_that_power_factor_microvolt_per_K": {"300 K": -40, "600 K": -76, "900 K": -107}, "overlap_of_these_bands_eV": 0.08}, "structure": {"cell": {"a": 2.988, "c": 19.594}, "sites": [["In", "3a", 0, 0, 0], ["Ga", "3b", 0, 0, 0.5], ["O", "6c", 0, 0, 0.1151]], "relaxed_in": "r²SCAN", "starting_structure": "a calculated one from the Alexandria database"}, "ground_state": {"method": "r²SCAN", "program": "dft", "energy_above_hull_meV_per_atom": 49, "magnetic_order": "none"}, "notes_on_the_results": {"notes": ["The undoped crystal's own electrons and holes change the coefficient by 10 μV/K or more up to 10²⁰ per cm³ at 300 K, up to 10²⁰ at 600 K and up to 10²⁰ at 900 K, and the second set's often at heavier doping and lower temperature too. Those values, of which some even have their sign reversed, hang on the overlap, and on giving electrons and holes the same relaxation time. r²SCAN can close a real gap. HSE06 gives these bands a gap of 0.05 eV.", "The bands have an overlap of 0.08 eV, against an overlap of 0.21 eV without spin–orbit coupling. A narrow gap or an overlap can change much with the method, and these results with it.", "Within 0.3 eV of their bottom, the conduction bands have minima at the zone-boundary point k = (0.5, 0, 0.5) (3 valleys). Here k is in the reciprocal axes of the conventional cell. Valleys with a barrier of under 15 meV between them count as one.", "If the real crystal has a gap, even HSE06 may leave it too narrow or closed, since the structure was relaxed without one, which can move the bonds that set it.", "The undoped values hang on the overlap, and the coefficient above all on the assumption that electrons and holes have the same relaxation time.", "The highest power factor is sought among the dopings of 10¹⁷ to 10²¹ per cm³ that give the coefficient the carriers' own sign, and leave the Fermi level within 0.5 eV of the overlap. At 300, 600 and 900 K it is still rising at one of those limits. At 300 and 600 K its coefficient is under 100 μV/K in size, so the carriers' own conduction of heat would leave a poor thermoelectric.", "The remaining notes are on the crystal's structure and ground state.", "The ground state's bands, in r²SCAN, touch or overlap only slightly, and that functional can close a real gap."]}, "run_times": {"this_property": ["r²SCAN+SOC single point with band energies, 2 runs (4 atoms, 432 k-points): 10 s (bands at 99 k-points) and 20 s (bands at 88 k-points) on 4 vCPUs (Intel Xeon).", "r²SCAN+SOC single point with band energies, 2 runs (4 atoms, 432 k-points): 6 s (bands at 253 k-points) and 9 s (bands at 164 k-points) on 16 vCPUs (Intel Xeon).", "BoltzTraP2, band interpolation and Boltzmann transport (4 atoms, 2 bands, 568 irreducible k-points): 49 s on 4 vCPUs (AMD EPYC).", "BoltzTraP2, band interpolation and search for valleys (4 atoms, 2 bands, 568 irreducible k-points): 43 s on 4 vCPUs (AMD EPYC).", "Together these used 12 vCPU-minutes."]}}